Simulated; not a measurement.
{"formula": "YMnInSe3", "space_group": "Cmcm", "property": "band gap and magnetic moments under pressure", "method": {"name": "r²SCAN+rVV10, from cells of slightly less and more volume with the shape and atoms relaxed, at 0 K", "program": "dft", "known_error": "In our tests of r²SCAN on nine mostly stiff crystals without moments, the gap's dE/d ln V was on average 1.0 eV from the measured one and its dE/dP 7 meV per GPa, though a soft crystal's error per GPa can be many times that, and those tests say nothing of a magnet's slopes."}, "notes": ["The remaining notes are on the crystal's structure and ground state.", "Without a U, the gap in r²SCAN+rVV10 of a compound with moments on an open d shell can be several times too narrow.", "r²SCAN+rVV10 can choose the wrong magnetic order, or give one to a crystal that really has none."], "structure": {"cell": {"a": 4.108, "b": 14.077, "c": 10.986}, "sites": [["Y", "4a", 0, 0, 0], ["Mn", "4c", 0, 0.4548, 0.25], ["In", "4c", 0, 0.7464, 0.25], ["Se", "4c", 0, 0.063, 0.25], ["Se", "8f", 0, 0.3651, 0.0561]], "relaxed_in": "r²SCAN+rVV10", "starting_structure": "a calculated one from the Alexandria database"}, "values": {"gap_slope_with_pressure_meV_per_GPa": -105, "gap_slope_with_log_volume_eV": 3.05, "least_direct_gap_slope_with_log_volume_eV": 2.47, "log_moment_slope_with_log_volume": 0.07, "hydrostatic_bulk_modulus_GPa": 29.0}, "ground_state": {"method": "r²SCAN+rVV10", "program": "dft", "energy_above_hull_meV_per_atom": 64, "band_gap_eV": 1.48, "magnetic_order": "antiferromagnetic"}, "notes_on_the_results": {"notes": ["With 2% less and more volume (steps of 0.02 in ln V), and the shape and atoms relaxed, in the same magnetic order, the pressure changes by +0.62 and −0.54 GPa, which is a bulk modulus of 29.0 GPa. Each 1% of volume changes a by 0.19%, b by 0.62% and c by 0.19%.", "The r²SCAN+rVV10 gap changes by −63 meV when squeezed and by +59 meV when stretched, so dE/d ln V is 3.05 eV and dE/dP is −105.2 meV per GPa.", "The least direct gap changes by −49 meV when squeezed and by +49 meV when stretched, so its dE/d ln V is 2.47 eV and its dE/dP is −85.1 meV per GPa.", "The integral of the spin density's size, which is 0.81 μB per atom, changes by −0.14% when squeezed and by +0.12% when stretched, so d ln m/d ln V is 0.07."]}, "run_times": {"this_property": ["r²SCAN+rVV10 relaxation in a fixed cell, 7 runs (24 atoms, 72 k-points, spin-polarised): from 54 s (1 step) to 2.3 min (5 steps) on 16 vCPUs (AMD EPYC), summing to 12 min.", "r²SCAN+rVV10 single point with band energies, 3 runs (24 atoms, 72 k-points, spin-polarised): from 41 s (bands at 20 k-points) to 57 s (bands at 44 k-points) on 16 vCPUs (AMD EPYC), summing to 2.6 min.", "Together these used 3.8 vCPU-hours."]}}